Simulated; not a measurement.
{"formula": "Y2CH2", "space_group": "P-3m1", "property": "Bader charges", "method": {"name": "r²SCAN, with Bader's analysis of the density", "program": "our DFT code", "known_error": "In our tests on over 100 crystals, our DFT code's and VASP's mean charges of an element differed by 0.01 e in the median, and by about 0.3 e at most, in perchlorates, where our DFT code's match a calculation with all the electrons."}, "notes": ["A Bader charge is not an oxidation state: in a salt it's usually smaller, and in an alloy it also counts how the atoms share the space.", "Our own script averages the atoms' charges, and gives any maximum of the density on a bond between two like atoms of a non-metal or metalloid to those atoms.", "Electrons between the atoms, as in an electride, count as an atom's unless the density has a maximum there."], "values": {"mean_charges_e": {"Y": 1.87, "C": -2.25, "H": -0.74}, "mean_basin_volumes_Å3": {"Y": 14.6, "C": 20.5, "H": 10.1}}, "structure": {"cell": {"a": 3.665, "c": 6.007}, "sites": [["Y", "2d", "1/3", "2/3", 0.2245], ["C", "1a", 0, 0, 0], ["H", "2d", "1/3", "2/3", 0.6102]], "relaxed_in": "r²SCAN", "starting_structure": "a measured one, of the deuterated compound, from the Crystallography Open Database"}, "ground_state": {"method": "r²SCAN", "program": "our DFT code", "energy_above_hull_meV_per_atom": 0, "magnetic_order": "none"}, "run_times": {"this_property": ["Our DFT code, r²SCAN single point with Bader charges (5 atoms, 1,536 k-points): 6 s on 4 vCPUs (AMD EPYC)."]}}